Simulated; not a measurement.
{"reaction": "Ga(NMe2)(OH)2 → Ga(NMe2)(OH) + OH", "what": "Loss of OH from (dimethylamido)dihydroxogallium as a radical, in the gas", "ligands": {"NMe2": "dimethylamido", "OH": "hydroxo"}, "about": "Each species is calculated as one uncharged molecule in vacuum, in its lowest form found, whatever its form in a real solid, liquid or vapour. Molecules are chosen to fill series, and some have never been made.", "series": ["Loss of OH from M(NMe2)(OH)2 as a radical, in the gas", "Loss of X from Ga(NMe2)X2 as a radical, in the gas", "Loss of OH from Ga(OH)2Z as a radical, in the gas", "Loss of OH from Ga(OH)ₙ(NMe2)₃₋ₙ as a radical, in the gas"], "method": {"program": "The DFT code, in Gaussian basis sets, with all electrons and scalar relativity (X2C).", "structures": "Shapes, conformers and spins were searched with the learned potential OrbMol-v2. The lowest few of each spin were then relaxed in PBE0-D3(BJ), which also gave the harmonic vibrations. That used x2c-TZVPPall on C and H, and the energies' basis on other atoms.", "energies": "Single points on those structures, each with a search for lower electronic states, in x2c-TZVPPall (quadruple zeta from K on) with added diffuse functions, and with no counterpoise correction. Open shells are unrestricted, and so is a singlet where that lowers it. Each species has the spin that is lowest in ωB97M-V, which is the main method. ωB97M(2) is a double hybrid.", "CCSD(T)": "On restricted Hartree–Fock orbitals, in x2c-TZVPPall, plus MP2's change on going to x2c-QZVPPall with added diffuse functions. Hf to Hg instead have cc-pwCVTZ-PP and cc-pwCVQZ-PP, with core potentials. The valence is correlated, with any shells just under it, and the rest is frozen. It isn't extrapolated to a complete basis.", "thermal_terms": "An ideal gas at 1 bar, of rigid rotors with PBE0-D3(BJ)'s unscaled harmonic vibrations. The entropy of modes under about 100 cm⁻¹ is damped by Grimme's formula. Only one conformer counts, so entropies and free energies of floppy molecules are rough. All the methods share these terms, and the spin–orbit shift.", "charges_and_bond_orders": "Intrinsic charges and spin populations come from the DFT code's own form of intrinsic atomic orbitals, and bond orders are Wiberg–Mayer indices in similar orbitals.", "spin_orbit_coupling": "Only degenerate radicals' first-order lowering is counted, from their PBE0 orbitals, or for a free atom from the DFT code's built-in PBE atom."}, "check_against_measurements": "This reaction counts as unchecked, as the check had too few cases like it. On 36 measured main-group bond enthalpies (nearly all to H, halogens or alkyls, and none of them to Ga or In), ωB97M-V is off by a mean of 10 kJ/mol (3.1%), and passes the marks that were set beforehand.", "check_of_the_search": "Of 139 random reactions that were searched again, with 2.5 times the effort and other random starts, 0 of 263 species and 2 of 32 saddles came out over 4 kJ/mol lower. The largest fall in a barrier was 41 kJ/mol (13%). The reaction enthalpies moved by a mean of 0.1 kJ/mol (0.04%). That leaves out 1 whose repeat hadn't ended.", "products_less_reactants": {"enthalpy_at_298_K_kJ_per_mol": {"ωB97M-V": 426.8, "PBE0-D3(BJ)": 413.8, "r²SCAN-D4": 410.8, "ωB97M(2)": 432.7, "CCSD(T)": 435.9}, "agreement": "The 5 values agree on its sign. They span 25 kJ/mol, or 6% of ωB97M-V's.", "its_parts_kJ_per_mol": {"ωB97M-V electronic energy": 438.5, "spin–orbit shift": -0.8, "PBE0-D3(BJ) zero-point energy": -15.6, "heating to 298 K": 4.7}, "PBE0-D3(BJ)_entropy_at_298_K_J_per_mol_K": 157, "ωB97M-V_Gibbs_energy_at_1_bar_kJ_per_mol": {"298 K": 380, "500 K": 348, "700 K": 317}, "D3(BJ)_dispersion's_part_of_PBE0's_value_kJ_per_mol": 2.8}, "the_broken_bond_in_PBE0-D3(BJ)": {"ligand": "OH", "distances_Å": {"Ga–O": 1.777}, "bond_order": 0.84, "relaxed_force_constant_N_per_m": 370, "ligand's_intrinsic_charge_e": -0.44, "ligand's_Bader_charge_e": -0.65, "electronic_energy_to_part_the_unrelaxed_fragments_kJ_per_mol": 428, "their_relaxation_afterwards_kJ_per_mol": {"the rest": -3, "the ligand": 0}}, "ceilings_on_the_rate": {"method": "A rough ceiling, as no path was searched: the equilibrium constant, times the rate at which the two products would rejoin if every collision of hard spheres 5 Å across did so, and at most kT/h. A barrier to rejoining, a change of spin or the need to line up makes the real rate lower, perhaps by powers of ten. It's the forward rate alone, in the high-pressure limit, so a small molecule at a reactor's pressure can be far slower, and a surface far faster. The rates aren't checked against measurements, and an error of 10 kJ/mol changes one 8-fold at 300 °C. The methods share their entropies, whose error can be tenfold too, and isn't in the spread.", "200 °C": {"log10_of_the_rate_per_s": {"ωB97M-V": -28.9, "PBE0-D3(BJ)": -27.5, "r²SCAN-D4": -27.1, "ωB97M(2)": -29.6, "CCSD(T)": -29.9}, "spread_across_methods_in_powers_of_ten": 2.8, "in_ωB97M-V": {"set_by": "the products' parting", "ΔH_kJ_per_mol": 427, "log10_of_the_prefactor_of_exp(−ΔH/RT)_per_s": 18.2}}, "300 °C": {"log10_of_the_rate_per_s": {"ωB97M-V": -20.7, "PBE0-D3(BJ)": -19.5, "r²SCAN-D4": -19.3, "ωB97M(2)": -21.3, "CCSD(T)": -21.5}, "spread_across_methods_in_powers_of_ten": 2.3, "in_ωB97M-V": {"set_by": "the products' parting", "ΔH_kJ_per_mol": 426, "log10_of_the_prefactor_of_exp(−ΔH/RT)_per_s": 18.1}}, "400 °C": {"log10_of_the_rate_per_s": {"ωB97M-V": -15.0, "PBE0-D3(BJ)": -14.0, "r²SCAN-D4": -13.7, "ωB97M(2)": -15.4, "CCSD(T)": -15.7}, "spread_across_methods_in_powers_of_ten": 1.9, "in_ωB97M-V": {"set_by": "the products' parting", "ΔH_kJ_per_mol": 425, "log10_of_the_prefactor_of_exp(−ΔH/RT)_per_s": 18.0}}}, "species": [{"species": "Ga(NMe2)(OH)2", "name": "(dimethylamido)dihydroxogallium", "formula": "C2H8GaNO2", "spin": "singlet", "starts_relaxed": {"by the learned potential": 32, "by DFT, until clearly higher": 2}, "in_PBE0-D3(BJ)": {"bonds_to_the_centre": [{"ligand": "NMe2", "count": 1, "distances_Å": {"Ga–N": 1.795}, "bond_order": 0.93, "relaxed_force_constant_N_per_m": 399, "ligand's_intrinsic_charge_e": -0.3}, {"ligand": "OH", "count": 2, "distances_Å": {"Ga–O": 1.777}, "bond_order": 0.84, "relaxed_force_constant_N_per_m": 370, "ligand's_intrinsic_charge_e": -0.44}], "angles_degrees": {"N–Ga–O": [118, 126], "O–Ga–O": [116]}, "centre's_charge_e": {"intrinsic": 1.19, "Bader": 1.8}, "dipole_moment_D": 1.92, "highest_filled_level_eV": -6.44, "orbital_gap_eV": 5.58, "zero_point_energy_kJ_per_mol": 286.6, "entropy_at_298_K_J_per_mol_K": 395, "strongest_harmonic_infrared_bands_[cm⁻¹,km/mol]": [[269, 131], [715, 123], [866, 104], [2981, 194], [3923, 112]], "atoms_Å": "Ga 0.000 0.000 0.000; C -2.127 1.711 0.767; N -1.658 0.676 -0.122; C -2.632 0.253 -1.090; H -1.349 1.991 1.478; H -2.419 2.613 0.213; H -3.004 1.379 1.340; H -3.534 -0.149 -0.609; H -2.230 -0.529 -1.738; H -2.949 1.084 -1.735; O 0.676 -1.272 -1.042; H 0.081 -1.604 -1.713; O 1.071 0.641 1.257; H 1.936 0.229 1.255"}}, {"species": "Ga(NMe2)(OH)", "name": "(dimethylamido)(hydroxo)gallium", "formula": "C2H7GaNO", "spin": "doublet", "⟨S²⟩_in_ωB97M-V": 0.753, "starts_relaxed": {"by the learned potential": 32, "by DFT, until clearly higher": 1}, "in_PBE0-D3(BJ)": {"bonds_to_the_centre": [{"ligand": "NMe2", "count": 1, "distances_Å": {"Ga–N": 1.821}, "bond_order": 1.02, "relaxed_force_constant_N_per_m": 344, "ligand's_intrinsic_charge_e": -0.27}, {"ligand": "OH", "count": 1, "distances_Å": {"Ga–O": 1.801}, "bond_order": 0.92, "relaxed_force_constant_N_per_m": 318, "ligand's_intrinsic_charge_e": -0.43}], "angles_degrees": {"N–Ga–O": [113]}, "centre's_charge_e": {"intrinsic": 0.7, "Bader": 1.13}, "centre's_intrinsic_spin_population": 0.77, "dipole_moment_D": 1.19, "highest_filled_level_eV": -6.11, "orbital_gap_eV": 3.21, "zero_point_energy_kJ_per_mol": 248.5, "entropy_at_298_K_J_per_mol_K": 368, "strongest_harmonic_infrared_bands_[cm⁻¹,km/mol]": [[644, 114], [807, 88], [1004, 106], [2978, 212], [3011, 91]], "atoms_Å": "Ga 0.000 0.000 0.000; C -0.215 2.821 -0.358; N 0.382 1.588 -0.806; C 1.283 1.738 -1.916; H -0.888 2.641 0.482; H -0.795 3.298 -1.160; H 0.549 3.540 -0.032; H 2.122 2.404 -1.668; H 0.776 2.165 -2.792; H 1.700 0.774 -2.211; O -1.166 0.157 1.364; H -1.380 -0.670 1.796"}}, {"species": "OH", "name": "hydroxyl radical", "formula": "HO", "smiles": "[OH]", "spin": "doublet", "⟨S²⟩_in_ωB97M-V": 0.753}], "run_times": ["search over shapes, conformers and spins, with the learned potential OrbMol-v2, 3 runs (2 to 14 atoms): 14 to 55 s each on 4 vCPUs (AMD EPYC, Intel Xeon).", "PBE0-D3(BJ) relaxations and vibrations, in the DFT code (14 atoms): 138 s on 8 vCPUs (AMD EPYC).", "single points in four functionals, with PBE0's charges and bond orders, in the DFT code (14 atoms): 54 s on 8 vCPUs (AMD EPYC).", "PBE0-D3(BJ) relaxations and vibrations, in the DFT code, 2 runs (2 to 12 atoms): 5 to 178 s each on 4 vCPUs (AMD EPYC).", "single points in four functionals, with PBE0's charges and bond orders, in the DFT code, 2 runs (2 to 12 atoms): 8 to 77 s each on 4 vCPUs (AMD EPYC).", "CCSD(T) in a triple-zeta basis, and MP2 in a quadruple-zeta one, in the DFT code, 2 runs (12 to 14 atoms): 74 to 179 s each on 16 vCPUs (AMD EPYC).", "CCSD(T) in a triple-zeta basis, and MP2 in a quadruple-zeta one, in the DFT code (2 atoms): 3 s on 4 vCPUs (AMD EPYC).", "PBE0-D3(BJ) single points of the two unrelaxed fragments, in the DFT code (12 atoms): 7 s on 4 vCPUs (AMD EPYC)."]}